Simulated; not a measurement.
{"material": "amorphous Sn₇₁Al₂₉ oxide", "nominal_atomic_percent": {"Al": 10.16, "O": 64.97, "Sn": 24.87}, "how_its_cells_were_made": "The learned potential PET-MAD-S 1.6 cooled 6 melts of about 99 atoms (starting temperature 3300 to 4000 K) at 73 to 260 K/ps, with its pressure corrected to DFT's, to 45% of their starting temperature, and then to 300 K in a few ps. VASP, in r²SCAN+rVV10 without spin, then relaxed each glass's atoms and volume at 0 K. Springs kept the hot anions from pairing. So fast a quench leaves more disorder than a real glass has, and the composition may really crystallise or unmix.", "cell": "Number 6 of 6. One cell's values scatter about the glass's.", "atoms_in_the_cell": {"Al": 10, "O": 63, "Sn": 24}, "structure": {"method": "A learned potential's quench, last relaxed in r²SCAN+rVV10 by our DFT code.", "cubic_cell_side_angstrom": 10.502, "positions_angstrom": {"Al": [[8.57, 2.42, 10.12], [8.3, 8.44, 6.66], [3.92, 1.3, 5.03], [4.81, 1.24, 8.04], [3.76, 6.6, 3.04], [3.39, 3.54, 9.27], [5.94, 7.76, 1.39], [0.84, 5.57, 2.51], [10.38, 4.94, 10.27], [0.68, 5.67, 5.73]], "O": [[4.32, 10.37, 2.12], [10.12, 4.2, 5.04], [6.94, 4.32, 3.62], [7.67, 4.98, 6.48], [0.62, 6.38, 4.04], [8.17, 3.53, 8.65], [7.17, 8.12, 5.28], [9.14, 9.39, 3.08], [9.32, 0.9, 0.7], [0.68, 8.38, 9.72], [2.02, 4.39, 5.63], [8.6, 10.17, 6.01], [7.25, 6.58, 1.14], [6.14, 2.38, 7.51], [8.37, 6.36, 3.54], [6.46, 9.0, 2.53], [10.31, 3.16, 10.45], [0.99, 10.31, 1.82], [3.47, 4.52, 0.28], [9.99, 2.05, 7.48], [7.81, 3.42, 0.9], [1.34, 5.81, 9.69], [9.96, 5.45, 1.46], [7.04, 7.89, 7.85], [4.11, 10.34, 9.14], [5.03, 2.84, 5.16], [8.49, 8.82, 0.25], [9.39, 7.17, 5.98], [5.57, 0.51, 4.69], [4.6, 2.26, 9.57], [2.92, 2.33, 3.91], [5.21, 2.58, 2.24], [3.84, 4.95, 3.66], [6.19, 5.71, 9.29], [3.01, 10.32, 4.54], [2.96, 8.0, 3.81], [0.8, 1.31, 5.48], [2.23, 6.35, 1.94], [8.08, 2.3, 5.56], [1.94, 2.92, 8.61], [2.84, 8.61, 0.73], [4.36, 8.66, 6.27], [0.52, 9.22, 4.72], [10.42, 1.87, 3.1], [9.28, 6.13, 9.43], [4.21, 4.23, 7.83], [6.03, 10.44, 7.57], [7.9, 1.05, 3.26], [2.72, 2.02, 1.05], [3.48, 1.42, 6.79], [5.35, 5.72, 6.15], [8.41, 0.84, 8.99], [1.55, 7.12, 6.58], [4.56, 6.74, 1.45], [0.99, 0.54, 9.61], [1.78, 9.86, 7.45], [5.37, 7.08, 3.81], [5.92, 8.34, 10.19], [9.46, 8.66, 8.02], [0.06, 5.21, 7.36], [6.66, 0.77, 0.47], [3.45, 7.67, 8.86], [1.4, 3.92, 2.56]], "Sn": [[4.79, 1.18, 0.76], [2.6, 9.58, 2.58], [2.36, 9.43, 9.47], [7.55, 7.13, 9.69], [9.67, 7.79, 4.12], [9.7, 0.42, 4.39], [7.84, 10.24, 1.68], [8.02, 4.98, 2.01], [6.58, 2.34, 3.98], [0.26, 7.03, 8.25], [6.87, 6.06, 4.9], [6.32, 4.37, 7.93], [3.05, 6.57, 0.11], [1.41, 1.42, 7.5], [0.7, 1.66, 1.11], [9.23, 3.76, 6.84], [5.55, 9.01, 4.48], [3.43, 3.55, 2.25], [2.32, 8.83, 5.74], [5.2, 8.68, 8.25], [7.7, 1.1, 7.16], [9.72, 9.91, 9.62], [3.96, 4.41, 5.75], [1.07, 2.96, 4.36]]}}, "density": {"method": "The volume that VASP's r²SCAN+rVV10 gave after the learned potential's quench.", "known_error": "It was 4% from the measured density (root mean square) in 45 oxide glasses and dense films.", "g_per_cm3": 5.92}, "thermal_conductivity": {"method": "Calculated by the harmonic theory of Allen and Feldman, in r²SCAN+rVV10 without spin, by our plane-wave PAW DFT code. That relaxed the cell's atoms again at its volume, to 0.003 eV/Å, and found its force constants by perturbation theory, at 500 eV and Γ. They were interpolated to 4×4×4 wavevectors, with the long-ranged forces of the Born charges. A mode's diffusivity sums its couplings to the others by the heat flux, and we gave that sum's delta function a Gaussian's standard deviation of 1.3 meV, which is four spacings of the lower half of the modes. The modes have Bose–Einstein statistics, and the structure is frozen at every temperature. Anharmonicity, the long free paths of sound waves, any electrons' heat and a film's interfaces are left out.", "known_error": "It usually reads low, and it failed its check on films. For about 55 bulk oxide glasses at room temperature, it gave a median 0.8 of the measured value, and 0.65 to 1.1 for eight in ten. About a quarter of those were measured as diffusivities, which we multiplied by our own heat capacities. For 19 oxide and nitride films the median was 0.8 too, but that range was 0.5 to 1.6, and it predicted the changes between one laboratory's films no better than assuming none. In–Zn and In–Ga–Zn oxides read 0.45 to 0.75, and no oxide of Hf or Zr could be checked. Other temperatures are nearly unchecked, and the cold values can be much lower still, as Si₃N₄'s was at 100 K.", "at_300_k_w_per_m_k": 0.856, "along_x_y_and_z_at_300_k_w_per_m_k": [0.83, 0.888, 0.85], "by_temperature_w_per_m_k": {"100 K": 0.427, "150 K": 0.589, "200 K": 0.708, "250 K": 0.794, "300 K": 0.856, "400 K": 0.934, "500 K": 0.978, "600 K": 1.0}}, "dielectric_response": {"method": "Perturbation theory in r²SCAN+rVV10 by our DFT code, on a shifted 2×2×2 mesh, with the ions' part from the harmonic modes at Γ. One soft mode can dominate that part in a cell.", "known_error": "These weren't themselves checked against measurements. In 356 oxide cells both constants were a median 2% above those of a method in VASP, whose static constant erred by about 25% against measured oxides. That one was 1.6 to 1.8 times too high for five of nine films with much La or Zr, and only 0.4 to 0.6 of the four highest measured constants, those of Nb₂O₅, SrTa₂O₆, LaLuO₃ and a bismuth borate.", "electronic_dielectric_constant": 4.02, "static_dielectric_constant": 14.0, "mean_born_charges_e": {"Al": 2.97, "O": -2.03, "Sn": 4.1}}, "notes_on_the_results": {"remarks": ["1 of the 6 melts showed Bragg peaks at first, and ended amorphous only when cooled again, faster."]}, "run_times": ["r²SCAN+rVV10 relaxation, perturbation theory with a field and Allen–Feldman sums in our DFT code (97 atoms): 455 s on 16 vCPUs (AMD EPYC)."]}